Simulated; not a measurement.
{"series": "Loss of CO from MCl2(CO) as a neutral molecule, in the gas", "what_changes": "the central atom, M", "about": "These values are gathered from the members' own records, and the series may have further members that aren't given here. A pair of members is compared in the methods that have both. The methods disagree on it if two put it in opposite orders, each by more than any stated margin, and it's otherwise too close to tell if one is within that margin. Signs are counted likewise. A percentage is null where the mean size is within the margin. Agreement between methods doesn't show that they're right.", "quantities": [{"quantity": "the reaction's enthalpy at 298 K, in kJ/mol", "methods_and_checks": ["Single points, in Gaussian bases, on PBE0-D3(BJ) structures, with shared vibrational and spin–orbit terms. CCSD(T) is in a triple-zeta basis, with MP2's correction to quadruple zeta. A member may never have been made. The check that follows covers only the members that are marked as within it. On 25 measured binding enthalpies of neutral ligands (mostly CO on transition metals, and amines and ethers on group 13), ωB97M-V is off by a mean of 13 kJ/mol (12%), and misses the marks that were set beforehand."], "members": [{"member": "CoCl2(CO)", "note": "It's within the check. The methods disagree on the spin of CoCl2(CO): the broken-symmetry doublet (a mixture of spins, with ⟨S²⟩ = 0.98 in ωB97M-V) is lower in r²SCAN-D4 and ωB97M(2). Every value is for the quartet. The DFT code warned of CoCl2(CO) in CCSD(T) (reference not lowest), so that method's value is less sure.", "ωB97M-V": 29.6, "PBE0-D3(BJ)": 45.2, "r²SCAN-D4": 60.4, "ωB97M(2)": 40.5, "CCSD(T)": 36.0}, {"member": "NiCl2(CO)", "note": "It's within the check. The methods disagree on the spin of NiCl2(CO): the broken-symmetry singlet (a mixture of spins, with ⟨S²⟩ = 0.57 in ωB97M-V) is lower in ωB97M(2). Every value is for the triplet. The DFT code warned of NiCl2 in CCSD(T) (reference not lowest), so that method's value is less sure.", "ωB97M-V": 46.1, "PBE0-D3(BJ)": 59.3, "r²SCAN-D4": 74.9, "ωB97M(2)": 62.1, "CCSD(T)": 51.4}, {"member": "ZnCl2(CO)", "ωB97M-V": 13.6, "PBE0-D3(BJ)": 16.9, "r²SCAN-D4": 17.9, "ωB97M(2)": 15.3, "CCSD(T)": 17.5}, {"member": "SiCl2(CO)", "ωB97M-V": -9.8, "PBE0-D3(BJ)": 17.6, "r²SCAN-D4": 25.0, "ωB97M(2)": -8.2, "CCSD(T)": -9.8}, {"member": "GeCl2(CO)", "note": "In the lowest form found, CO is only loosely held, over 1.3 times the sum of the covalent radii from the centre.", "ωB97M-V": 9.9, "PBE0-D3(BJ)": 15.0, "r²SCAN-D4": 12.6, "ωB97M(2)": 9.3, "CCSD(T)": 6.7}, {"member": "SnCl2(CO)", "note": "In the lowest form found, CO is only loosely held, over 1.3 times the sum of the covalent radii from the centre.", "ωB97M-V": 15.8, "PBE0-D3(BJ)": 19.2, "r²SCAN-D4": 18.4, "ωB97M(2)": 15.2, "CCSD(T)": 13.2}], "agreement": {"margin": 4.0, "all methods": {"on_each_member's_sign": {"agree": 5, "disagree": 1}, "on_each_pair's_order": {"agree": 10, "disagree": 3, "too_close_to_tell": 2}}, "PBE0-D3(BJ) against ωB97M-V": {"on_each_member's_sign": {"agree": 5, "disagree": 1}, "on_each_pair's_order": {"agree": 10, "disagree": 0, "too_close_to_tell": 5}, "mean_difference": 11.3, "mean_absolute_difference_as_percent_of_the_mean_size": 54.5, "mean_absolute_difference_in_changes_between_members_as_percent_of_their_mean_size": 48.5}, "r²SCAN-D4 against ωB97M-V": {"on_each_member's_sign": {"agree": 5, "disagree": 1}, "on_each_pair's_order": {"agree": 10, "disagree": 3, "too_close_to_tell": 2}, "mean_difference": 17.3, "mean_absolute_difference_as_percent_of_the_mean_size": 83.3, "mean_absolute_difference_in_changes_between_members_as_percent_of_their_mean_size": 79.2}, "ωB97M(2) against ωB97M-V": {"on_each_member's_sign": {"agree": 6, "disagree": 0}, "on_each_pair's_order": {"agree": 13, "disagree": 0, "too_close_to_tell": 2}, "mean_difference": 4.83, "mean_absolute_difference_as_percent_of_the_mean_size": 25.2, "mean_absolute_difference_in_changes_between_members_as_percent_of_their_mean_size": 34.5}, "CCSD(T) against ωB97M-V": {"on_each_member's_sign": {"agree": 6, "disagree": 0}, "on_each_pair's_order": {"agree": 13, "disagree": 0, "too_close_to_tell": 2}, "mean_difference": 1.63, "mean_absolute_difference_as_percent_of_the_mean_size": 17.1, "mean_absolute_difference_in_changes_between_members_as_percent_of_their_mean_size": 22.2}}}, {"quantity": "the length of the bond that breaks, in Å", "methods_and_checks": ["Relaxed in PBE0-D3(BJ), in the DFT code. On 33 measured gas-phase bond lengths, PBE0-D3(BJ) is off by a mean of 0.009 Å (0.5%), and passes the marks that were set beforehand."], "members": [{"member": "CoCl2(CO)", "PBE0-D3(BJ)": 2.037}, {"member": "NiCl2(CO)", "PBE0-D3(BJ)": 1.959}, {"member": "ZnCl2(CO)", "PBE0-D3(BJ)": 2.486}, {"member": "SiCl2(CO)", "PBE0-D3(BJ)": 2.087}]}]}